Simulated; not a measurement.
{"formula": "Ba8As5O", "space_group": "I-4", "property": "relaxed structure and formation energy", "method": {"name": "r²SCAN+rVV10", "program": "dft"}, "notes": ["A learned potential took the relaxation's first steps, and DFT finished it. No distortion of lower symmetry was looked for, except any that an order of spins or orbitals brings, so the crystal may be unstable against one.", "The hull is built from a list of measured and predicted phases of these elements, in the same method. Most of those were relaxed by a learned potential and then loosely by DFT, which in a few left the potential's cell as it was.", "The states at the Fermi level are averaged over about 0.1 eV.", "A label such as Ba1 counts that element's sites, in the structure's order.", "The formation energy is relative to bcc Ba, grey As and O₂ molecules.", "Our list of phases has no other structure of this formula, so none was compared."], "values": {"formation_energy_eV_per_atom": -1.472, "energy_above_hull_meV_per_atom": 115, "cohesive_energy_eV_per_atom": 4.04, "band_gap_eV": 0.0, "states_at_fermi_level_per_eV_per_atom": 0.69, "unenhanced_sommerfeld_coefficient_mJ_per_K2_per_mol_of_atoms": 1.63, "density_g_per_cm3": 5.29, "volume_Å3_per_atom": 33.37, "magnetic_order": "none", "dimensions_of_bonding": 3, "is_polar": false, "nearest_neighbours_Å": {"Ba–O": 2.83, "Ba–As": 3.2}, "neighbours": {"Ba1": "1 O at 2.83 Å, 5 As at 3.20 to 3.93 Å and 2 Ba at 3.79 and 3.83 Å", "Ba2": "5 As (2 at 3.22, 1 at 3.23 and 2 at 3.47 Å)", "As1": "8 Ba (4 at 3.22 and 4 at 3.69 Å)", "As2": "8 Ba at 3.20 to 3.93 Å", "O": "4 Ba at 2.83 Å"}, "lowest_mixture_of_other_formulas": [{"formula": "Ba4As2O", "space_group": "I4mm", "share_of_atoms": 0.5, "formation_energy_eV_per_atom": -1.807, "structure_is_by_analogy": true}, {"formula": "Ba5As4", "space_group": "Cmce", "share_of_atoms": 0.321, "formation_energy_eV_per_atom": -1.375, "structure_is_by_analogy": true}, {"formula": "Ba3As2", "space_group": "I-42d", "share_of_atoms": 0.179, "formation_energy_eV_per_atom": -1.353, "structure_is_by_analogy": true}], "energy_above_that_mixture_meV_per_atom": 115}, "structure": {"cell": {"a": 9.659, "c": 10.015}, "sites": [["Ba", "8g", 0.0555, 0.2163, 0.2991], ["Ba", "8g", 0.0774, 0.3164, 0.9297], ["As", "2a", 0, 0, 0], ["As", "8g", 0.1288, 0.2524, 0.6171], ["O", "2c", 0, 0.5, 0.25]], "relaxed_in": "r²SCAN+rVV10", "before_relaxation": {"source": "a calculated one from the Alexandria database", "space_group": "I-4", "cell": {"a": 9.835, "c": 10.231}, "sites": [["Ba", "8g", 0.0507, 0.2211, 0.3024], ["Ba", "8g", 0.0769, 0.3111, 0.923], ["As", "2a", 0, 0, 0], ["As", "8g", 0.1334, 0.2543, 0.6141], ["O", "2c", 0, 0.5, 0.25]]}}, "notes_on_the_results": {"notes": ["Through its 5 As and 1 O, Ba1 shares faces with 3 Ba, edges with 7 Ba, and corners with 15 Ba (Ba–As/O–Ba 90 to 160°). Through its 5 As, Ba2 shares faces with 2 Ba, edges with 8 Ba, and corners with 13 Ba (Ba–As–Ba 90 to 158°).", "No moments survive from a start with parallel spins.", "Its Fermi level lies about 0.3 eV below a gap of about 1.1 eV, with 1 hole between them for every 14 atoms."], "on_the_method": {"known_error": "On compounds with a large volume per atom in our tests, it missed measured formation enthalpies by 0.06 eV per atom and volumes by 1.7% on average. Its competing phases and elements may have used any of our builds. Put on one zero, their energies agreed within 0.13 meV per atom in nine of ten, but about one magnetic run in fifty ended in another state."}}, "run_times": {"relaxation_and_ground_state": ["The learned potential PET-MAD, first guess at the structure, which DFT may not use (14 atoms): 13 s on 4 vCPUs (AMD EPYC).", "r²SCAN+rVV10 single point (14 atoms, 3×3×3 k-mesh, spin-polarised): 43 s on 4 vCPUs (Intel Xeon).", "r²SCAN+rVV10 single point, 3 runs (14 atoms): from 9 s (96 k-points, light settings) to 14 s (192 k-points) on 16 vCPUs (AMD EPYC), summing to 35 s.", "r²SCAN+rVV10 relaxation (14 atoms, 96 k-points, 5 steps): 20 s on 16 vCPUs (AMD EPYC).", "r²SCAN+rVV10 single point with band energies (14 atoms, 96 k-points, bands at 89 k-points): 46 s on 16 vCPUs (Intel Xeon).", "Together these used 31 vCPU-minutes."]}}